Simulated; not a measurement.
{"formula": "NaBaP", "space_group": "P-62m", "property": "quasiparticle band gap", "method": {"name": "G₀W₀ from r²SCAN, without phonons or spin–orbit coupling, but for the values that name the coupling", "program": "dft", "known_error": "In our tests on 44 semiconductors without heavy atoms, none an oxide, G₀W₀ from r²SCAN missed the measured band gap by 0.15 eV on average, and was more often too wide."}, "notes": ["For the gap with spin–orbit coupling, each band edge is moved as the coupling moves it in r²SCAN.", "The DFT code gives the quasiparticle levels, and our own scripts extrapolate them in plane waves and k-points and interpolate them onto a denser mesh of k-points."], "structure": {"cell": {"a": 7.902, "c": 4.67}, "sites": [["Na", "3f", 0.2417, 0, 0], ["Ba", "3g", 0.5859, 0, 0.5], ["P", "1b", 0, 0, 0.5], ["P", "2c", "1/3", "2/3", 0]], "relaxed_in": "r²SCAN+rVV10", "starting_structure": "a measured one from the Crystallography Open Database"}, "values": {"band_gap_eV": 1.81, "gap_type": "direct", "valence_top_at": "Γ", "conduction_bottom_at": "Γ", "least_direct_gap_eV": 1.81, "numerical_error_eV": 0.05, "quasiparticle_weight_at_valence_top": 0.74, "quasiparticle_weight_at_conduction_bottom": 0.78, "gap_between_the_same_states_in_r²SCAN_eV": 1.24, "gap_between_the_same_states_with_bare_exchange_eV": 6.5, "band_gap_with_spin_orbit_eV": 1.81, "least_direct_gap_with_spin_orbit_eV": 1.81}, "ground_state": {"method": "r²SCAN+rVV10", "program": "dft", "energy_above_hull_meV_per_atom": 0, "band_gap_eV": 1.21, "magnetic_order": "none"}, "notes_on_the_results": {"notes": ["G₀W₀ starts from r²SCAN without rVV10, whose gap on this structure is 1.24 eV.", "On 72 k-points, with the screening and the empty bands cut off at 100 eV, G₀W₀'s gap is an unconverged 1.71 eV. Extrapolating the mesh, from 36 and 72 points, changes that by −0.01 eV. Extrapolating the basis, by runs with harder PAW files and cutoffs of up to 260 eV on a coarser mesh, and by a remainder that is fitted to higher cutoffs in small cells, changes it by +0.10 eV. The numerical error is about ±0.05 eV, mostly from the basis.", "Spin–orbit coupling changes r²SCAN's gap by under 0.02 eV."]}, "run_times": {"this_property": ["G₀W₀@r²SCAN quasiparticle energies with their ground state, 4 runs (9 atoms): from 10 s (2 k-points, 653 bands, 105 eV screening cutoff) to 2.6 min (36 k-points, 609 bands, 100 eV screening cutoff) on 4 vCPUs, summing to 3.5 min.", "G₀W₀@r²SCAN quasiparticle energies with their ground state, 2 runs (9 atoms): 30 s (2 k-points, 2,440 bands, 260 eV screening cutoff) and 57 s (72 k-points, 609 bands, 100 eV screening cutoff) on 16 vCPUs.", "r²SCAN+rVV10 single point with band energies (9 atoms, 45 k-points, bands at 17 k-points): 6 s on 4 vCPUs (AMD EPYC).", "r²SCAN single point, 2 runs (9 atoms): 6 s (45 k-points) and 11 s (200 k-points) on 4 vCPUs (AMD EPYC).", "r²SCAN single point with band energies, 2 runs (9 atoms, 45 k-points): 8 s (bands at 3 k-points) and 15 s (bands at 52 k-points) on 4 vCPUs (AMD EPYC).", "r²SCAN+SOC single point with band energies (9 atoms, 45 k-points, with a search for the band edges over many further k-points): 5 s on 16 vCPUs (AMD EPYC).", "r²SCAN single point with band energies (9 atoms, 45 k-points, bands at 1 k-point): 5 s on 4 vCPUs (AMD EPYC).", "Together these used 42 vCPU-minutes."]}}